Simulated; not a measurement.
{"title": "SiCl₃* + H* → SiCl₂* + HCl(g), at two neighbouring rebonded atoms at a step's foot (Si–SiCl₃ and Si–H) on otherwise H-covered Si(001)-2×1 with rebonded SB steps", "sort": "elimination from an adsorbed fragment", "process": "epitaxy on Si from the vapour, or its doping, pretreatment or contamination", "equation": "SiCl₃* + H* → SiCl₂* + HCl(g)", "surface": "H-covered Si(001)-2×1 with rebonded SB steps: a strip of the top layer, three dimers long, that repeats every eight surface spacings. The steps cross its dimer rows, and the lower terrace's first atoms are bonded to their edges. Each dangling bond bears H, except at the reacting site. The site is two neighbouring rebonded atoms at a step's foot (Si and Si), of which the first bears SiCl₃ and the second H. In the equation, * marks a group on the surface.", "series": [{"series": "elimination from an adsorbed fragment, as the face changes (reaction: SiCl₃* + H* → SiCl₂* + HCl(g); crystal: Si; cover of the other sites: H)", "what_changes": "the face", "here": "(001)-2×1 with rebonded SB steps, at two neighbouring rebonded atoms at a step's foot (Si–SiCl₃ and Si–H)"}, {"series": "elimination from an adsorbed fragment, as the reaction changes (crystal: Si; face: (001)-2×1 with rebonded SB steps; cover of the other sites: H; site: two neighbouring rebonded atoms at a step's foot)", "what_changes": "the reaction", "here": "SiCl₃* + H* → SiCl₂* + HCl(g), at two neighbouring rebonded atoms at a step's foot (Si–SiCl₃ and Si–H)"}], "method": {"slab": "The slab has 7 atomic layers, and was built at the bulk's r²SCAN+rVV10 lattice constants. Its lowest two layers are held, as is the underside's ending of H. The top's reconstruction and cover were chosen, and weren't tested against others. For this record DFT relaxed all but the 128 held atoms of the slab's 299 (Si₂₀₅H₉₁Cl₃), in a periodic cell of 15.37 by 30.75 Å at 90° (4.73 nm²) that is 25 Å high.", "dft": "Plane-wave PAW DFT in our DFT code, with a cutoff of 510 eV (around which the plane waves fade out), the single k-point (0.25, 0.25), Gaussian smearing of 0.02 eV and a dipole correction. Each gas is one molecule in a box, at the same cutoff. Structures were converged on r²SCAN+rVV10's own forces, to 0.03 eV/Å unless a doubt says otherwise, by our optimiser, in which a learned potential only chooses the next point. Each energy is then a single point with a search for lower electronic states, magnetic ones included. The values in HSE06-D3(BJ), rev-vdW-DF2, RPBE and ωB97M-V are such single points on r²SCAN+rVV10's structures, and not those methods' own minima or saddles. RPBE has no dispersion term, so can put a state that dispersion binds, as it does a large adsorbed molecule, far too high.", "search": "Paths were searched with the potential PET-MAD (PET-MAD-S 1.6, learned from r²SCAN without spin), with D3(BJ) added. From 6 choices of reacting atoms it relaxed 240 poses with the bonds half made, tried to climb from 21 of them to saddles, and drove the bonds from 30 other starts, and found 49 paths, repeats included. The choices were of these sorts: the group's Cl leaves with the other site's H; the group's Cl leaves with the other site's H, and its Si atom bonds to that site. One of the lowest paths was then tried in DFT. A path, or another reaction altogether, may exist.", "zero_point_terms": "They are harmonic, from the vibrations of 10 atoms at and around the reacting bonds, with all the others held. Each is for r²SCAN+rVV10's own states, and needn't suit a method whose value is between others."}, "known_errors": ["This sort of step hasn't been checked against measurements. Where 17 of our saddles' energies from the gas were set against experiments, mostly for small molecules on silicon and metals, r²SCAN+rVV10 was off by 0.38 eV on average (70% of their mean size), and too low in 16. On the same structures the error was 0.30 eV (55%) in rev-vdW-DF2, 0.28 eV (51%) in RPBE.", "In 94 random steps of this kind, a second search with two to four times the tries found a path more than 0.1 eV lower, or one with no barrier, in 6, where barriers averaged 1.0 eV. Six slower ones hadn't ended, and neither search can find a mechanism that wasn't among its routes.", "On our structures, mostly of non-metals, VASP's single points repeated 133 of r²SCAN+rVV10's barriers to 0.008 eV on average (1% of their mean size), and 159 reaction energies to 0.012 eV (1%). A finer k-mesh moved such values by under 0.01 eV on average (under 1%), and by 0.17 eV at most.", "Energies are electronic ones, extrapolated to no smearing, with no zero-point, thermal or entropy terms and no spin–orbit coupling. They hold for this slab and coverage, and the slab's size wasn't varied for this case."], "reacting_bonds": {"where_the_product's_search_began": "the group's Cl leaves with the other site's H, and its Si atom bonds to that site", "bonds_to_form": ["Cl298–H295", "Si296–Si24"], "bonds_to_break": ["Si296–Cl298", "Si24–H295"]}, "outcome": "No path for this step was found, so the barrier is unknown. One search ended thus: “The path has a hump, at which no saddle was found.” The product is the lowest that a separate search with the potential found, relaxed by DFT.", "values": [{"quantity": "barrier", "definition": "No path was found.", "eV": null}, {"quantity": "reaction energy", "definition": "The energy of the products apart less that of the surface before the step. It's negative where the step releases energy.", "eV": {"r²SCAN+rVV10": 2.07, "HSE06-D3(BJ)": 2.03, "rev-vdW-DF2": 1.88, "RPBE": 1.55, "ωB97M-V": 2.23}, "agreement": "The slab's 4 methods with dispersion agree on the sign, and span 0.35 eV, or 17% of r²SCAN+rVV10's value. RPBE, without dispersion, has the same sign as r²SCAN+rVV10.", "zero_point_term_to_add_eV": {"r²SCAN+rVV10": -0.07}}], "states": {"about": "All of these are r²SCAN+rVV10's, unless a key names another method. An atom's number is its place in the cell, and a bonded neighbour is any atom within about 1.3 times the sum of the covalent radii, which at a saddle can be a mere contact. Energies count from the surface before the step, with any arriving gas far away. Stiff vibrations are the harmonic ones above 1300 cm⁻¹, of the atoms around the reacting bonds alone. Bader's charges are left out where their basins were doubtful, and on a slab with covalent bonds between like atoms, where their signs can mislead. Löwdin's are on another scale, and are too positive by the electrons that their orbitals miss, as their mean shows. A slab's gap and edges are those of the whole thin slab at its k-points, surface states and underside included, so they aren't the material's own. Those points omit Γ, so they can overstate even the slab's gap, and serve only to compare states. Where a molecule has no bound empty level, its LUMO is a state of its box. The dipole is the whole cell's, and is positive where its positive end is on top.", "in_order": [{"state": "the surface before the step", "is": "a minimum", "energy_eV": 0.0, "lengths_Å": {"Cl298–H295": 3.15, "Si296–Si24": 4.19, "Si296–Cl298": 2.06, "Si24–H295": 1.49}, "stiff_vibrations_per_cm": [2177], "bonded_neighbours_Å": {"Si24": "H295 1.49, Si55 2.39, Si56 2.39, Si28 2.50", "H295": "Si24 1.49", "Si296": "Cl299 2.05, Cl297 2.05, Cl298 2.06, Si23 2.32", "Cl298": "Si296 2.06"}, "loewdin_charges_e": {"Si24": 0.17, "H295": -0.04, "Si296": 0.92, "Cl298": -0.23, "mean of all atoms": 0.04}, "gap_eV": {"r²SCAN+rVV10": 1.42, "HSE06-D3(BJ)": 1.86}, "band_edges_from_the_vacuum_eV": {"r²SCAN+rVV10": {"highest_filled": -5.37, "lowest_empty": -3.95}, "HSE06-D3(BJ)": {"highest_filled": -5.61, "lowest_empty": -3.75}}, "dipole_e_Å": 0.25}, {"state": "the surface after the step", "is": "a minimum", "lengths_Å": {"Si296–Si24": 2.4}, "bonded_neighbours_Å": {"Si24": "Si55 2.38, Si296 2.40, Si56 2.46, Si28 2.50", "Si296": "Cl299 2.07, Cl297 2.07, Si24 2.40, Si23 2.40"}, "loewdin_charges_e": {"Si24": 0.0, "Si296": 0.68, "mean of all atoms": 0.04}, "gap_eV": {"r²SCAN+rVV10": 1.42, "HSE06-D3(BJ)": 1.85}, "band_edges_from_the_vacuum_eV": {"r²SCAN+rVV10": {"highest_filled": -5.37, "lowest_empty": -3.95}, "HSE06-D3(BJ)": {"highest_filled": -5.61, "lowest_empty": -3.76}}, "dipole_e_Å": 0.26}, {"state": "the leaving gas", "is": "a molecule of HCl", "lengths_Å": {"Cl298–H295": 1.28}, "stiff_vibrations_per_cm": [2972], "bonded_neighbours_Å": {"H295": "Cl298 1.28", "Cl298": "H295 1.28"}, "loewdin_charges_e": {"H295": 0.28, "Cl298": -0.19, "mean of all atoms": 0.05}, "homo_lumo_gap_eV": {"r²SCAN+rVV10": 7.77, "HSE06-D3(BJ)": 8.29}}]}, "structures": {"about": "Positions in Å of the reacting groups and the atoms that hold them, with the vacuum along +z. The slab is periodic in its plane, so two bonded atoms may be printed a cell apart. The minima and saddles are r²SCAN+rVV10's.", "the surface before the step": "Si23 7.72 10.67 13.69; Si24 11.52 10.63 13.74; Si28 11.47 13.13 13.57; Si55 9.63 9.85 12.52; Si56 13.46 9.88 12.55; H295 11.53 10.12 15.14; Si296 7.98 10.06 15.91; Cl297 8.88 8.22 16.07; Cl298 9.21 11.43 16.83; Cl299 6.24 10.01 16.98", "the surface after the step": "Si23 7.88 10.66 13.73; Si24 11.34 10.66 13.73; Si28 11.44 13.15 13.54; Si55 9.61 9.88 12.28; Si56 13.40 9.86 12.66; Si296 9.61 10.08 15.29; Cl297 9.61 8.03 15.60; Cl299 9.61 11.01 17.13"}, "run_times": ["relaxations with the learned potential PET-MAD and D3(BJ) (299 atoms): 96 s on 8 vCPUs (AMD EPYC).", "search for the step's paths with the learned potential PET-MAD and D3(BJ), 2 runs (299 atoms): 4,519 to 6,906 s each on 16 vCPUs (AMD EPYC, Intel Xeon).", "r²SCAN+rVV10 relaxation in our DFT code, with the learned potential PET-MAD choosing the steps, 3 runs (297 to 299 atoms): 393 to 529 s each on 16 vCPUs (AMD EPYC, Intel Xeon).", "a run of our DFT code that needed more memory, 8 runs (297 to 299 atoms): 131 to 1,018 s each on 16 vCPUs (AMD EPYC, AMD EPYC 9755, Intel Xeon, Intel Xeon 6975P-C, Intel Xeon Platinum 8375C).", "r²SCAN+rVV10 single point in our DFT code, with a search for lower electronic states, 5 runs (297 to 299 atoms): 249 to 2,077 s each on 32 vCPUs (AMD EPYC, Intel Xeon).", "r²SCAN+rVV10 search for saddles and their ends in our DFT code, with the learned potential PET-MAD choosing the steps, 2 runs (299 atoms): 9,497 to 49,684 s each on 32 vCPUs (AMD EPYC, Intel Xeon).", "search for the lowest product with the learned potential PET-MAD and D3(BJ) (299 atoms): 554 s on 16 vCPUs (AMD EPYC).", "r²SCAN+rVV10 relaxation of a molecule in our DFT code, with the learned potential PET-MAD choosing the steps (2 atoms): 25 s on 8 vCPUs (Intel Xeon).", "r²SCAN+rVV10 single point of a molecule in our DFT code, with a search for lower electronic states (2 atoms): 16 s on 8 vCPUs (AMD EPYC 9755).", "rev-vdW-DF2 single point of a molecule in our DFT code, with a search for lower electronic states (2 atoms): 9 s on 8 vCPUs (AMD EPYC).", "RPBE single point of a molecule in our DFT code, with a search for lower electronic states (2 atoms): 6 s on 8 vCPUs (AMD EPYC 9755).", "HSE06-D3(BJ) single point of a molecule in our DFT code, with a search for lower electronic states (2 atoms): 18 s on 8 vCPUs (AMD EPYC).", "ωB97M-V single point of a molecule in our DFT code, with a search for lower electronic states (2 atoms): 38 s on 8 vCPUs (AMD EPYC).", "rev-vdW-DF2 single point in our DFT code, with a search for lower electronic states, 3 runs (297 to 299 atoms): 185 to 242 s each on 32 vCPUs (Intel Xeon).", "RPBE single point in our DFT code, with a search for lower electronic states, 3 runs (297 to 299 atoms): 199 to 573 s each on 16 vCPUs (AMD EPYC, Intel Xeon).", "HSE06-D3(BJ) single point in our DFT code, with a search for lower electronic states, 3 runs (297 to 299 atoms): 48 to 52 s each on one H100.", "ωB97M-V single point in our DFT code, with a search for lower electronic states, 3 runs (297 to 299 atoms): 223 to 253 s each on one H100.", "r²SCAN+rVV10 force constants by finite differences in our DFT code, 3 runs (297 to 299 atoms): 2,687 to 5,936 s each on 16 vCPUs (Intel Xeon).", "r²SCAN+rVV10 force constants by finite differences in our DFT code (2 atoms): 31 s on 8 vCPUs (AMD EPYC)."]}